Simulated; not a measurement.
{"series": "Single impacts of Ar at 25 eV on Cu(111), along the normal, aimed at point 1 of an evenly scattered sequence", "what_changes": "the surface's ending or coverage, and with it the atoms at the aim", "about": "These values are gathered from the members' own records, and the series may have further members that aren't given here. A pair of members is compared in the methods that have both. The methods disagree on it if two put it in opposite orders, each by more than any stated margin, and it's otherwise too close to tell if one is within that margin. Signs are counted likewise. A percentage is null where the mean size is within the margin. Agreement between methods doesn't show that they're right.", "quantities": [{"quantity": "the share of its energy that the projectile takes away, in %", "methods_and_checks": [{"for": ["bare Cu(111)"], "about": "Each value is from one trajectory of a neutral atom into a slab at rest, by Born–Oppenheimer dynamics in VASP in the functional that is named. In r²SCAN this method passed our check against measured scattering and trapping of noble gases on Pt and W, which doesn't test damage or sputtering. The periodic cells are small, which can change what leaves and the damage. Such cells were tested against much larger ones with Ar, on a learned potential. Where either cell lost an atom off its top, both lost as many in about 70%. The counts of broken bonds differed by 28% of their mean. Bonds are judged by distance."}, {"for": ["bare Cu(111), after adding 9.1 Cl per nm²"], "about": "Each value is from one trajectory of a neutral atom into a slab at rest, by Born–Oppenheimer dynamics in VASP in the functional that is named. It hasn't been checked against measurements. The periodic cells are small, which can change what leaves and the damage. Such cells were tested against much larger ones with Ar, on a learned potential. Where either cell lost an atom off its top, both lost as many in about 70%. The counts of broken bonds differed by 28% of their mean. Bonds are judged by distance."}], "members": [{"member": "bare Cu(111)", "note": "In r²SCAN: The Ar is reflected, and keeps 5.26 eV (21.0% of its energy). Nothing else leaves within 542 fs. No bond is left broken or new.", "r²SCAN": 21.0}, {"member": "bare Cu(111), after adding 9.1 Cl per nm²", "note": "In r²SCAN: The Ar is reflected, and keeps 2.79 eV (11.2% of its energy). Nothing else leaves within 535 fs. Its own record lists a doubt.", "r²SCAN": 11.2}]}, {"quantity": "the projectile's greatest depth beneath the top layer of Cu atoms, in Å", "methods_and_checks": [{"for": ["bare Cu(111)"], "about": "Each value is from one trajectory of a neutral atom into a slab at rest, by Born–Oppenheimer dynamics in VASP in the functional that is named. In r²SCAN this method passed our check against measured scattering and trapping of noble gases on Pt and W, which doesn't test damage or sputtering. That layer's height is the one above which the slab at rest has about one such atom per 30 Å²."}, {"for": ["bare Cu(111), after adding 9.1 Cl per nm²"], "about": "Each value is from one trajectory of a neutral atom into a slab at rest, by Born–Oppenheimer dynamics in VASP in the functional that is named. It hasn't been checked against measurements. That layer's height is the one above which the slab at rest has about one such atom per 30 Å²."}], "members": [{"member": "bare Cu(111)", "note": "Its highest Cu, which is bonded to 9 Cu, lies 0.0 Å above that layer, and its highest atom of any kind 0.0 Å.", "r²SCAN": -0.9}, {"member": "bare Cu(111), after adding 9.1 Cl per nm²", "note": "Its highest Cu, which is bonded to 9 Cu and 3 Cl, lies 0.2 Å above that layer, and its highest atom of any kind 1.8 Å. Its own record lists a doubt.", "r²SCAN": -1.47}]}, {"quantity": "the greatest kinetic energy of any of the slab's atoms, in eV", "methods_and_checks": [{"for": ["bare Cu(111)"], "about": "Each value is from one trajectory of a neutral atom into a slab at rest, by Born–Oppenheimer dynamics in VASP in the functional that is named. In r²SCAN this method passed our check against measured scattering and trapping of noble gases on Pt and W, which doesn't test damage or sputtering."}, {"for": ["bare Cu(111), after adding 9.1 Cl per nm²"], "about": "Each value is from one trajectory of a neutral atom into a slab at rest, by Born–Oppenheimer dynamics in VASP in the functional that is named. It hasn't been checked against measurements."}], "members": [{"member": "bare Cu(111)", "r²SCAN": 12.65}, {"member": "bare Cu(111), after adding 9.1 Cl per nm²", "note": "Its own record lists a doubt.", "r²SCAN": 9.32}]}, {"quantity": "the potential energy at the step with the greatest force on the projectile, in eV", "methods_and_checks": ["Single points in VASP on structures from one r²SCAN trajectory for each member, counted from the slab at rest and the projectile far away. All the methods share those structures, and what an impact leaves is partly chance, so their agreement doesn't make a jump between members a trend. No such energy has been checked against a measurement."], "members": [{"member": "bare Cu(111)", "r²SCAN": 13.87, "r²SCAN+rVV10": 13.66, "PBEsol": 13.22, "RPBE": 14.94}, {"member": "bare Cu(111), after adding 9.1 Cl per nm²", "note": "Its own record lists a doubt.", "r²SCAN": 9.88, "r²SCAN+rVV10": 9.7, "PBEsol": 9.14, "RPBE": 10.22}], "agreement": {"margin": 0.2, "all methods": {"on_each_member's_sign": {"agree": 2, "disagree": 0}, "on_each_pair's_order": {"agree": 1, "disagree": 0}}, "r²SCAN+rVV10 against r²SCAN": {"on_each_member's_sign": {"agree": 2, "disagree": 0}, "on_each_pair's_order": {"agree": 1, "disagree": 0}, "mean_difference": -0.195, "mean_absolute_difference_as_percent_of_the_mean_size": 1.6, "mean_absolute_difference_in_changes_between_members_as_percent_of_their_mean_size": 0.8}, "PBEsol against r²SCAN": {"on_each_member's_sign": {"agree": 2, "disagree": 0}, "on_each_pair's_order": {"agree": 1, "disagree": 0}, "mean_difference": -0.695, "mean_absolute_difference_as_percent_of_the_mean_size": 5.9, "mean_absolute_difference_in_changes_between_members_as_percent_of_their_mean_size": 2.3}, "RPBE against r²SCAN": {"on_each_member's_sign": {"agree": 2, "disagree": 0}, "on_each_pair's_order": {"agree": 1, "disagree": 0}, "mean_difference": 0.705, "mean_absolute_difference_as_percent_of_the_mean_size": 5.9, "mean_absolute_difference_in_changes_between_members_as_percent_of_their_mean_size": 18.3}}}]}